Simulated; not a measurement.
{"series": "CF2C(O)CC(CF3)O*, on the clean faces of conductors", "what_changes": "the face", "about": "These values are gathered from the members' own records, and the series may have further members that aren't given here. A pair of members is compared in the methods that have both. The methods disagree on it if two put it in opposite orders, each by more than any stated margin, and it's otherwise too close to tell if one is within that margin. Signs are counted likewise. A percentage is null where the mean size is within the margin. Agreement between methods doesn't show that they're right.", "quantities": [{"quantity": "the energy of 2 H2O(g) + 5 CH4(g) + 5 HF(g) → CF2C(O)CC(CF3)O* + 14.5 H2(g), in eV", "methods_and_checks": ["Plane-wave PAW DFT. rev-vdW-DF2 made the structures and vibrations, from starts that learned potentials proposed, and r²SCAN+rVV10, optB88-vdW and RPBE are single points on those structures. optB88-vdW is close kin to rev-vdW-DF2, so their agreement shows little, and RPBE has no dispersion, so it binds large fragments too weakly. A star marks what is adsorbed. Each fragment is alone in its cell on a clean face, where a film that grows is crowded and rough. Energies are electronic, with no zero-point energy unless they say so. Against 9 binding energies of H, O and small molecules on Ru, Rh and Ir, derived from measurements, the mean absolute error was 0.33 eV (29% of the mean size) in rev-vdW-DF2, 0.49 (43%) in r²SCAN+rVV10, 0.33 (29%) in optB88-vdW and 0.29 (25%) in RPBE. In rev-vdW-DF2, all of them were too strong. RPBE's error is mostly that of NH₃ and two alkanes, which it binds too weakly or not at all. In rev-vdW-DF2, 7 differences between them of over 0.2 eV (0.61 on average) were 25% off, and 100% had the right sign. So rev-vdW-DF2 missed our pass mark (0.2 eV and 25%, with differences under 50% off and 85% right in sign). Trends between faces are barely tested. No measured case had a halogen, a precursor or a large ligand, or was on Mo or a compound."], "members": [{"member": "Cu(111)", "rev-vdW-DF2": 10.72, "r²SCAN+rVV10": 11.11, "optB88-vdW": 10.4, "RPBE": 13.61}, {"member": "Ir(211)", "rev-vdW-DF2": 8.24, "r²SCAN+rVV10": 8.77, "optB88-vdW": 7.94, "RPBE": 10.86}, {"member": "Rh(100)", "rev-vdW-DF2": 8.28, "r²SCAN+rVV10": 8.62, "optB88-vdW": 8.05, "RPBE": 11.51}, {"member": "Rh(211)", "rev-vdW-DF2": 8.41, "r²SCAN+rVV10": 8.79, "optB88-vdW": 8.18, "RPBE": 11.68}, {"member": "η₂-CuAl(001)", "rev-vdW-DF2": 7.58, "r²SCAN+rVV10": 8.37, "optB88-vdW": 7.08, "RPBE": 10.32}, {"member": "θ-CuAl₂(001)", "rev-vdW-DF2": 7.41, "r²SCAN+rVV10": 8.23, "optB88-vdW": 6.84, "RPBE": 10.3}, {"member": "θ-CuAl₂(101)", "rev-vdW-DF2": 8.36, "r²SCAN+rVV10": 9.07, "optB88-vdW": 7.92, "RPBE": 11.08}], "agreement": {"margin": 0.05, "all methods but RPBE": {"on_each_member's_sign": {"agree": 7, "disagree": 0}, "on_each_pair's_order": {"agree": 16, "disagree": 3, "too_close_to_tell": 2}}, "all methods": {"on_each_member's_sign": {"agree": 7, "disagree": 0}, "on_each_pair's_order": {"agree": 15, "disagree": 3, "too_close_to_tell": 3}}, "r²SCAN+rVV10 against rev-vdW-DF2": {"on_each_member's_sign": {"agree": 7, "disagree": 0}, "on_each_pair's_order": {"agree": 18, "disagree": 0, "too_close_to_tell": 3}, "mean_difference": 0.566, "mean_absolute_difference_as_percent_of_the_mean_size": 6.7, "mean_absolute_difference_in_changes_between_members_as_percent_of_their_mean_size": 22.0}, "optB88-vdW against rev-vdW-DF2": {"on_each_member's_sign": {"agree": 7, "disagree": 0}, "on_each_pair's_order": {"agree": 17, "disagree": 1, "too_close_to_tell": 3}, "mean_difference": -0.37, "mean_absolute_difference_as_percent_of_the_mean_size": 4.4, "mean_absolute_difference_in_changes_between_members_as_percent_of_their_mean_size": 14.5}, "RPBE against rev-vdW-DF2": {"on_each_member's_sign": {"agree": 7, "disagree": 0}, "on_each_pair's_order": {"agree": 17, "disagree": 1, "too_close_to_tell": 3}, "mean_difference": 2.91, "mean_absolute_difference_as_percent_of_the_mean_size": 34.5, "mean_absolute_difference_in_changes_between_members_as_percent_of_their_mean_size": 26.6}}}]}